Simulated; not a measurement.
{"formula": "ZnNb6S8", "space_group": "P-3", "property": "Bader charges", "method": {"name": "r²SCAN, with Bader's analysis of the density", "program": "our DFT code", "known_error": "In our tests on over 100 crystals, our DFT code's and VASP's mean charges of an element differed by 0.01 e in the median, and by about 0.3 e at most, in perchlorates, where our DFT code's match a calculation with all the electrons."}, "notes": ["Sites are numbered by element in the order of the structure's list, and are given only where an element's atoms differ by 0.05 e or more.", "A Bader charge is not an oxidation state: in a salt it's usually smaller, and in an alloy it also counts how the atoms share the space.", "Our own script averages the atoms' charges, and gives any maximum of the density on a bond between two like atoms of a non-metal or metalloid to those atoms.", "Electrons between the atoms, as in an electride, count as an atom's unless the density has a maximum there."], "structure": {"cell": {"a": 9.656, "c": 3.363}, "sites": [["Zn", "1a", 0, 0, 0], ["Nb", "6g", 0.1109, 0.4852, 0.2503], ["S", "2d", "1/3", "2/3", 0.75], ["S", "6g", 0.0577, 0.7138, 0.2493]], "relaxed_in": "r²SCAN", "starting_structure": "a calculated one from the Materials Project"}, "values": {"mean_charges_e": {"Zn": 0.35, "Nb": 1.4, "S": -1.09}, "charges_of_unlike_sites_e": {"S1": -1.27, "S2": -1.04}, "mean_basin_volumes_Å3": {"Zn": 24.6, "Nb": 13.2, "S": 21.0}}, "ground_state": {"method": "r²SCAN", "program": "our DFT code", "energy_above_hull_meV_per_atom": 71, "magnetic_order": "none"}, "run_times": {"this_property": ["Our DFT code, r²SCAN single point with Bader charges (15 atoms, 375 k-points): 15 s on 16 vCPUs (AMD EPYC)."]}}